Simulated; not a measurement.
{"formula": "WFe2", "space_group": "P6_3/mmc", "property": "surface energy and work function", "of": {"face": "(1 0 -1 0)", "termination": "W2Fe, with 2 Fe at 0.69 Å beneath it as cut"}, "method": {"name": "r²SCAN on a slab", "program": "dft", "known_error": "In our r²SCAN tests on four faces of Fe and Ni, work functions were 0.25 to 1.0 eV too low, and Fe's mean surface energy matched measurement; other magnets' are untested."}, "notes": ["The slab was started in the crystal's magnetic order, and no other was tried at the face.", "The surface stress is rough: in our test on one face of a metal, it went from 0.8 to 1.9 N/m with the mesh and the thickness.", "The moments are sizes, for each element's outermost atoms, however deep those lie. Each is within a sphere whose radius is about 0.4 of its atom's shortest bond, so a change in that bond at the face changes the value by that alone.", "The cut breaks 42.8 W–Fe (2.77 to 2.82 Å), 10.7 Fe–Fe (2.35 Å) and 10.7 W–W (2.92 Å) bonds per nm², for the two new faces together.", "The slab is bare and stoichiometric. A learned potential (PET-OMat) chose its cut and starting positions, from which r²SCAN relaxed it. A reconstruction may have been missed, and no other thickness was tried.", "The values leave out spin–orbit coupling.", "The remaining notes are on the crystal's structure and ground state.", "r²SCAN puts the magnetic metals Cr, Fe and Co too low in energy beside many of their compounds, so one that has been made can seem unstable, most of all where that element is among its competing phases.", "r²SCAN can give a metal moments that are too large, or that the real one lacks, and can choose the wrong order."], "values": {"surface_energy_J_per_m2": 2.95, "work_function_eV": 4.51, "tensile_surface_stress_averaged_over_directions_N_per_m": 2.2, "outer_atoms_move_out_from_slab_middle_A": {"W": -0.32, "Fe": 0.16}, "moment_within_spheres_of_topmost_atoms_μB": {"Fe": 3.14}, "their_moment_within_spheres_in_the_crystal_μB": {"Fe": 2.62}}, "structure": {"cell": {"a": 4.785, "c": 7.806}, "sites": [["W", "4f", "1/3", "2/3", 0.06], ["Fe", "2a", 0, 0, 0], ["Fe", "6h", 0.8301, 0.6602, 0.25]], "relaxed_in": "r²SCAN", "starting_structure": "a calculated one from the Materials Project", "slab": {"atoms": 36, "thickness_A": 12.4, "surface_cell": {"a": 4.78, "b": 7.81, "gamma": 90.0}}}, "ground_state": {"method": "r²SCAN", "program": "dft", "energy_above_hull_meV_per_atom": 133, "magnetic_order": "ferromagnetic"}, "notes_on_the_results": {"notes": ["Another cut of this face gives 2.92 J/m²."]}, "run_times": {"this_property": ["The learned potential PET-OMat, first guess at the structure, which DFT may not use (12 atoms): 12 s on 4 vCPUs (AMD EPYC).", "The learned potential PET-OMat, screening and relaxations of candidate slabs, 4 runs (at most 96 atoms): from 64 s (1 face) to 2.6 min (12 faces) on 16 vCPUs, summing to 6.5 min.", "r²SCAN relaxation in a fixed cell, 3 runs (36 atoms, spin-polarised, cell with vacuum): from 69 s (40 k-points, 6 steps) to 3.2 min (32 k-points, 7 steps) on 16 vCPUs (AMD EPYC), summing to 6.5 min.", "r²SCAN single point, 4 runs (spin-polarised): from 90 s (12 atoms, 1,296 k-points) to 4.3 min (36 atoms, 72 k-points, cell with vacuum) on 16 vCPUs (AMD EPYC), summing to 9.3 min.", "r²SCAN single point, 3 runs (spin-polarised): from 1.7 min (12 atoms, 1,296 k-points) to 2.9 min (24 atoms, 144 k-points, cell with vacuum) on 4 vCPUs, summing to 7.3 min.", "r²SCAN single point (72 atoms, 36 k-points, spin-polarised, cell with vacuum): 5.6 min on 16 vCPUs (AMD EPYC).", "r²SCAN single point (24 atoms, 648 k-points, spin-polarised): 9 s on one H100 GPU.", "r²SCAN relaxation in a fixed cell (24 atoms, 64 k-points, spin-polarised, cell with vacuum, 5 steps): 5.8 min on 4 vCPUs (Intel Xeon Platinum 8259CL).", "r²SCAN relaxation in a fixed cell (72 atoms, 16 k-points, spin-polarised, cell with vacuum, 6 steps): 7.2 min on 16 vCPUs (Intel Xeon).", "Together these used 10 vCPU-hours and 9 s of an H100.", "These runs were for 5 cuts of its faces together."]}}